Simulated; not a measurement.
{"material": "amorphous SiO₂/largely crystalline HfO₂ with an oxide layer of 50% Li and 50% Mg", "family": "dipole layers between amorphous silica and largely crystalline hafnia", "design": {"dopant": "Li", "codopant": "Mg", "share": 50}, "added_cations_1e14_per_cm2": {"Li": 3.63, "Mg": 3.63}, "method": "Learned potentials made this structure. NEP89 quenched the two films, and PET-MAD relaxed them, and then, with every mass set to 25 u, melted the middle of the stack at 5000 K, held it at 3200 K for 4.5 ps, cooled it to 1400 K in 9 ps and then to 100 K, and relaxed it. r²SCAN at 500 eV (PAW, Γ point, dipole correction) then relaxed it for up to 12 steps, towards 0.12 eV/Å. Atoms tagged 0 stayed where the potentials put them, and those tagged 2 moved as one body. The undoped stacks' and crystalline oxides' values were calculated beforehand in the DFT code, with the same PAW files. A threshold shift is the vacuum step of a blank, which is the same stack with a layer of HfO₂, less this stack's.", "check_against_measurements": "This method missed its check: for six elements, differences between mean shifts were 0.32 V off, where 0.25 was allowed and predicting no change gives 0.44. That supports a large change's direction, and not its size. The other quantities are unchecked. No measured shift was compared for Li.", "limits": "There is no silicon channel, gate metal or fixed charge, and the layer was put at the interface by hand. The potentials have no explicit long-range electrostatics. PET-MAD's energies favour large dipoles more than r²SCAN's do, so it probably exaggerates differences between layers. The slab's free faces can set its gap. The melt's height is fixed by an assumed volume for each oxide, which the added thickness mostly repeats.", "note": "This is one small glass. Its step scatters from glass to glass by 0.6 to 1.2 V, depending on the layer, so only the mean of many is a prediction. A state's shares are as the DFT code divides it among the atoms, and another division would give other shares.", "zero_of_the_shifts": "The blank only adds HfO₂ to HfO₂, which should shift nothing, yet its vacuum step lies 0.26 ± 0.05 V from that of the stack with no layer, for an unknown cause. So the zero of these shifts is unsure by about that much, and those from the blank were mostly more negative than the measured ones.", "threshold_shift_of_all_cells_V": {"mean": -0.678, "standard_error": 0.085, "cells": 128, "mean_from_the_stack_with_no_layer": -0.414}, "r2SCAN": {"vacuum_step_hafnia_less_silica_eV": -2.011, "slab_gap_eV": 3.484, "highest_filled_state_shares": {"O": 0.94, "Si": 0.04, "Hf": 0.0, "Mg": 0.01, "Li": 0.0}, "lowest_empty_state_shares": {"O": 0.41, "Si": 0.0, "Hf": 0.59, "Mg": 0.0, "Li": 0.0}, "threshold_shift_V": 0.182, "largest_force_left_eV_per_angstrom": 0.096, "dopants": {"Li": {"effective_coordination_number": 3.74, "oxygen_bond_angstrom": 2.022, "share_of_its_oxygens_on_Si": 0.33, "share_of_its_oxygens_on_Hf": 0.83}, "Mg": {"effective_coordination_number": 3.62, "oxygen_bond_angstrom": 1.986, "share_of_its_oxygens_on_Si": 0.85, "share_of_its_oxygens_on_Hf": 0.38}}, "Si_O_Si_bridges": 41, "oxygens_on_one_Si": 14, "O_O_bonds": 0}, "structure_from_the_learned_potentials": {"cell_angstrom": [10.5, 10.5, 28.0], "elements": "O O Si O O Si O O O O Si Si O Si O O Si Si Si O Si O O O Si Si O O O O Si Si O O O O Si O O O O O Si O Si Si O Si O O O O Si O O O O O O O O Si O Si Si Si O O Si O O O O O Hf O O O O O O Hf Hf Hf Hf O Hf Hf O O O O O O O Hf O Hf O O O O O O Hf O Hf Hf O O Hf O Hf O O O O O Hf Hf Hf O O Hf O O O Hf O O O Hf Hf O O Hf O O O O Hf Hf O O O Mg O O Li Li O O Mg Mg O Li Li Mg", "tags": "10011100110111100111001010010100011010000001010000110001011001111111010121122121211112211111222221211221122211222122111111112222111221221211222211111111111111", "positions_angstrom": [[8.105, 7.458, 12.434], [4.109, 6.675, 7.582], [1.584, 4.051, 8.105], [1.872, 8.72, 10.932], [5.986, 6.491, 11.392], [2.188, 5.429, 10.844], [2.352, 7.379, 5.829], [8.678, 5.124, 7.722], [4.185, 2.27, 9.85], [8.743, 3.568, 9.814], [1.629, 8.667, 6.55], [6.455, 7.701, 12.376], [9.416, 9.712, 12.325], [1.363, 9.401, 9.606], [6.075, 9.234, 12.08], [1.655, 8.47, 8.176], [7.398, 9.168, 8.638], [2.95, 10.397, 14.543], [9.111, 10.265, 10.809], [1.371, 2.328, 17.915], [3.836, 0.393, 6.407], [2.869, 3.189, 7.637], [4.503, 4.563, 14.099], [0.127, 3.354, 7.941], [2.938, 4.738, 13.84], [7.943, 5.652, 6.358], [7.91, 9.407, 5.538], [0.926, 6.277, 11.405], [6.96, 10.434, 7.718], [2.014, 0.423, 9.507], [5.672, 6.67, 8.002], [6.789, 10.482, 6.097], [5.194, 10.15, 5.857], [10.282, 9.86, 9.785], [1.802, 1.024, 14.206], [5.534, 3.272, 6.764], [9.026, 8.501, 13.335], [0.074, 8.82, 6.062], [6.182, 8.06, 8.698], [6.534, 6.389, 6.671], [7.602, 4.289, 5.486], [2.514, 9.981, 6.155], [3.943, 3.288, 6.408], [4.247, 10.303, 10.666], [9.007, 8.393, 6.264], [5.03, 10.484, 12.082], [3.984, 0.674, 8.013], [2.973, 6.073, 6.576], [8.116, 2.613, 7.389], [3.692, 1.853, 5.653], [10.481, 3.221, 11.792], [1.721, 4.363, 9.712], [9.042, 3.619, 8.237], [3.614, 4.779, 5.754], [7.008, 1.477, 5.453], [3.637, 6.008, 10.257], [8.846, 6.849, 5.711], [2.75, 4.815, 12.226], [8.083, 3.833, 12.332], [8.65, 8.45, 7.862], [5.913, 5.393, 8.97], [3.585, 0.789, 9.539], [8.782, 1.318, 11.091], [8.964, 2.912, 11.3], [4.595, 2.555, 11.388], [5.157, 5.468, 10.432], [5.851, 7.324, 13.805], [5.316, 4.065, 11.306], [7.038, 2.917, 6.223], [7.79, 9.608, 10.124], [1.665, 5.462, 7.327], [5.733, 1.474, 11.947], [0.558, 5.81, 22.54], [9.915, 5.367, 14.08], [5.282, 7.495, 18.047], [8.198, 7.551, 20.532], [5.478, 0.556, 20.727], [8.899, 6.576, 16.249], [8.243, 2.299, 22.486], [9.519, 9.293, 18.835], [0.553, 2.31, 22.546], [3.422, 0.338, 18.203], [2.029, 7.239, 18.54], [3.5, 3.969, 18.186], [8.93, 4.181, 15.323], [0.551, 9.313, 22.547], [6.95, 4.051, 22.113], [8.76, 7.506, 18.134], [5.507, 3.973, 17.645], [3.323, 2.276, 12.241], [0.184, 0.417, 16.425], [7.096, 8.299, 17.237], [8.198, 4.048, 20.528], [8.242, 9.296, 22.492], [5.477, 4.056, 20.723], [1.7, 7.561, 22.118], [0.228, 0.558, 20.73], [0.06, 0.524, 18.333], [2.948, 7.567, 20.531], [1.731, 9.83, 18.461], [10.454, 7.876, 13.832], [8.198, 0.548, 20.534], [5.477, 7.559, 20.726], [4.078, 2.138, 18.886], [1.351, 2.399, 15.734], [0.226, 7.56, 20.731], [4.362, 2.306, 21.013], [6.949, 7.551, 22.116], [5.335, 6.668, 16.267], [6.976, 6.247, 18.604], [1.698, 0.56, 22.121], [8.247, 5.795, 22.487], [9.614, 2.305, 21.015], [3.304, 7.774, 17.256], [5.801, 2.304, 22.54], [2.994, 9.312, 22.491], [9.827, 2.461, 15.0], [0.311, 4.532, 16.341], [7.103, 4.335, 18.641], [0.452, 6.504, 15.36], [0.026, 4.035, 18.279], [3.288, 0.309, 16.16], [1.739, 5.246, 18.46], [7.076, 7.157, 15.406], [2.949, 4.059, 20.528], [2.999, 5.811, 22.482], [2.996, 2.314, 22.489], [9.616, 5.805, 21.014], [2.363, 8.89, 14.536], [0.542, 7.563, 17.174], [4.195, 5.936, 18.921], [9.612, 9.308, 21.018], [6.947, 0.551, 22.118], [7.144, 5.051, 14.869], [5.805, 5.804, 22.537], [4.366, 5.807, 21.009], [9.609, 5.775, 18.945], [0.228, 4.055, 20.729], [1.803, 3.618, 14.182], [4.197, 10.402, 13.486], [1.703, 4.058, 22.116], [4.361, 9.308, 21.016], [5.8, 9.304, 22.544], [2.948, 0.565, 20.534], [2.293, 6.138, 14.527], [6.284, 4.588, 13.114], [3.014, 3.522, 16.399], [8.502, 3.913, 17.34], [3.676, 7.418, 15.268], [9.479, 0.596, 15.024], [8.148, 8.861, 14.625], [4.607, 9.372, 18.84], [9.996, 5.14, 12.19], [1.557, 7.949, 12.618], [9.619, 2.276, 18.962], [5.295, 4.718, 15.786], [1.411, 9.314, 16.378], [1.52, 2.404, 12.659]]}, "structure_after_r2SCAN": {"cell_angstrom": [10.5, 10.5, 28.0], "elements": "O O Si O O Si O O O O Si Si O Si O O Si Si Si O Si O O O Si Si O O O O Si Si O O O O Si O O O O O Si O Si Si O Si O O O O Si O O O O O O O O Si O Si Si Si O O Si O O O O O Hf O O O O O O Hf Hf Hf Hf O Hf Hf O O O O O O O Hf O Hf O O O O O O Hf O Hf Hf O O Hf O Hf O O O O O Hf Hf Hf O O Hf O O O Hf O O O Hf Hf O O Hf O O O O Hf Hf O O O Mg O O Li Li O O Mg Mg O Li Li Mg", "tags": "10011100110111100111001010010100011010000001010000110001011001111111010121122121211112211111222221211221122211222122111111112222111221221211222211111111111111", "positions_angstrom": [[8.214, 7.249, 12.418], [4.109, 6.675, 7.582], [1.584, 4.051, 8.105], [1.99, 8.624, 10.913], [6.099, 6.361, 11.372], [2.268, 5.318, 10.861], [2.352, 7.379, 5.829], [8.678, 5.124, 7.722], [4.267, 2.19, 9.843], [8.754, 3.494, 9.823], [1.629, 8.667, 6.55], [6.57, 7.549, 12.361], [9.477, 9.52, 12.338], [1.436, 9.334, 9.625], [6.224, 9.083, 12.042], [1.655, 8.47, 8.176], [7.398, 9.168, 8.638], [3.102, 10.084, 14.407], [9.177, 10.129, 10.833], [1.431, 1.891, 17.748], [3.836, 0.393, 6.407], [2.869, 3.189, 7.637], [4.592, 4.264, 13.996], [0.127, 3.354, 7.941], [3.016, 4.408, 13.779], [7.943, 5.652, 6.358], [7.91, 9.407, 5.538], [1.045, 6.196, 11.444], [6.96, 10.434, 7.718], [2.082, 0.365, 9.598], [5.672, 6.67, 8.002], [6.789, 10.482, 6.097], [5.194, 10.15, 5.857], [10.356, 9.749, 9.823], [1.926, 0.672, 14.055], [5.534, 3.272, 6.764], [9.143, 8.271, 13.329], [0.074, 8.82, 6.062], [6.182, 8.06, 8.698], [6.534, 6.389, 6.671], [7.602, 4.289, 5.486], [2.514, 9.981, 6.155], [3.943, 3.288, 6.408], [4.409, 10.187, 10.588], [9.007, 8.393, 6.264], [5.19, 10.345, 12.012], [3.984, 0.674, 8.013], [2.973, 6.073, 6.576], [8.116, 2.613, 7.389], [3.692, 1.853, 5.653], [10.581, 3.096, 11.689], [1.752, 4.333, 9.698], [9.042, 3.619, 8.237], [3.614, 4.779, 5.754], [7.008, 1.477, 5.453], [3.708, 5.935, 10.344], [8.846, 6.849, 5.711], [2.769, 4.546, 12.174], [8.173, 3.604, 12.377], [8.65, 8.45, 7.862], [5.913, 5.393, 8.97], [3.658, 0.713, 9.551], [8.887, 1.18, 11.117], [9.048, 2.771, 11.275], [4.714, 2.422, 11.372], [5.22, 5.375, 10.442], [5.94, 7.153, 13.774], [5.406, 3.947, 11.27], [7.038, 2.917, 6.223], [7.839, 9.558, 10.122], [1.665, 5.462, 7.327], [5.88, 1.348, 11.895], [0.661, 5.343, 22.393], [10.0, 5.079, 13.964], [5.385, 7.042, 17.939], [8.301, 7.084, 20.385], [5.58, 0.088, 20.58], [9.001, 6.209, 16.148], [8.345, 1.832, 22.339], [9.621, 8.851, 18.713], [0.655, 1.843, 22.398], [3.522, -0.111, 18.074], [2.137, 6.76, 18.41], [3.607, 3.513, 18.039], [9.026, 3.79, 15.108], [0.654, 8.845, 22.4], [7.053, 3.583, 21.966], [8.863, 7.064, 18.031], [5.61, 3.534, 17.504], [3.465, 2.054, 12.231], [0.258, -0.033, 16.265], [7.186, 7.881, 17.192], [8.301, 3.581, 20.381], [8.345, 8.829, 22.345], [5.58, 3.588, 20.576], [1.803, 7.094, 21.971], [0.33, 0.091, 20.582], [0.138, 0.081, 18.164], [3.051, 7.1, 20.384], [1.82, 9.426, 18.31], [10.564, 7.629, 13.814], [8.301, 0.08, 20.386], [5.58, 7.092, 20.578], [4.18, 1.682, 18.746], [1.436, 2.005, 15.575], [0.328, 7.093, 20.584], [4.465, 1.839, 20.866], [7.051, 7.084, 21.969], [5.443, 6.265, 16.157], [7.076, 5.768, 18.477], [1.801, 0.093, 21.974], [8.35, 5.328, 22.34], [9.716, 1.838, 20.868], [3.386, 7.35, 17.132], [5.904, 1.837, 22.393], [3.096, 8.845, 22.344], [9.915, 2.056, 14.829], [0.377, 4.135, 16.178], [7.224, 3.861, 18.473], [0.54, 6.146, 15.267], [0.11, 3.588, 18.1], [3.389, -0.088, 16.038], [1.84, 4.777, 18.3], [7.184, 6.817, 15.334], [3.052, 3.591, 20.38], [3.101, 5.343, 22.335], [3.099, 1.846, 22.342], [9.718, 5.337, 20.867], [2.571, 8.561, 14.327], [0.635, 7.142, 17.103], [4.284, 5.481, 18.783], [9.714, 8.84, 20.871], [7.05, 0.083, 21.971], [7.234, 4.75, 14.777], [5.908, 5.337, 22.39], [4.468, 5.34, 20.862], [9.702, 5.307, 18.805], [0.33, 3.588, 20.582], [1.88, 3.276, 14.078], [4.39, 10.221, 13.427], [1.806, 3.591, 21.969], [4.464, 8.841, 20.869], [5.903, 8.836, 22.397], [3.051, 0.097, 20.387], [2.395, 5.77, 14.535], [6.376, 4.357, 13.046], [3.122, 3.078, 16.261], [8.592, 3.483, 17.134], [3.815, 7.039, 15.138], [9.493, 0.202, 14.919], [8.265, 8.598, 14.625], [4.7, 8.923, 18.715], [10.111, 5.01, 12.079], [1.66, 7.834, 12.582], [9.687, 1.83, 18.812], [5.409, 4.332, 15.675], [1.559, 8.925, 16.246], [1.615, 2.159, 12.485]]}, "run_times": ["melt and quench of 2 cells with the learned potential PET-MAD, 64 runs (158 atoms): 2,810 to 4,881 s each on 4 vCPUs (AMD EPYC, Intel Xeon).", "r²SCAN relaxation, 128 runs (158 atoms): 86 to 916 s each on 16 vCPUs (AMD EPYC, Intel Xeon).", "HSE06 single point, 4 runs (158 atoms): 367 to 1,049 s each on 16 vCPUs (AMD EPYC, Intel Xeon)."]}